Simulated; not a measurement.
{"material": "amorphous SiO₂/largely crystalline HfO₂ with an oxide layer of 50% Ho and 50% Tl", "family": "dipole layers between amorphous silica and largely crystalline hafnia", "design": {"dopant": "Ho", "codopant": "Tl", "share": 50}, "added_cations_1e14_per_cm2": {"Ho": 3.63, "Tl": 3.63}, "method": "Learned potentials made this structure. NEP89 quenched the two films, and PET-MAD relaxed them, and then, with every mass set to 25 u, melted the middle of the stack at 5000 K, held it at 3200 K for 4.5 ps, cooled it to 1400 K in 9 ps and then to 100 K, and relaxed it. r²SCAN in our DFT code at 500 eV (PAW, Γ point, dipole correction) then relaxed it for up to 12 steps, towards 0.12 eV/Å. Atoms tagged 0 stayed where the potentials put them, and those tagged 2 moved as one body. The undoped stacks' and crystalline oxides' values were calculated beforehand in our DFT code, with the same PAW files. A threshold shift is the vacuum step of a blank, which is the same stack with a layer of HfO₂, less this stack's. The learned potential is poor for open 4f shells, so it melted Y in place of Ho, and only the DFT relaxation tells the two apart. There Ho is trivalent, with its 4f electrons held in the core, so their levels are left out of the gap.", "check_against_measurements": "This method missed its check: for six elements, differences between mean shifts were 0.32 V off, where 0.25 was allowed and predicting no change gives 0.44. That supports a large change's direction, and not its size. The other quantities are unchecked. No measured shift was compared for Ho. No measured shift was compared for Tl.", "limits": "There is no silicon channel, gate metal or fixed charge, and the layer was put at the interface by hand. The potentials have no explicit long-range electrostatics. PET-MAD's energies favour large dipoles more than r²SCAN's do, so it probably exaggerates differences between layers. The slab's free faces can set its gap. The melt's height is fixed by an assumed volume for each oxide, which the added thickness mostly repeats.", "note": "This is one small glass. Its step scatters from glass to glass by 0.6 to 1.2 V, depending on the layer, so only the mean of many is a prediction. A state's shares are as our DFT code divides it among the atoms, and another division would give other shares.", "caution": "Some of these results are doubtful; see the notes after them.", "zero_of_the_shifts": "The blank only adds HfO₂ to HfO₂, which should shift nothing, yet its vacuum step lies 0.26 ± 0.05 V from that of the stack with no layer, for an unknown cause. So the zero of these shifts is unsure by about that much, and those from the blank were mostly more negative than the measured ones.", "threshold_shift_of_all_cells_V": {"mean": -0.807, "standard_error": 0.076, "cells": 126, "mean_from_the_stack_with_no_layer": -0.536}, "r2SCAN": {"vacuum_step_hafnia_less_silica_eV": -0.734, "slab_gap_eV": 3.204, "highest_filled_state_shares": {"O": 0.6, "Si": 0.03, "Hf": 0.01, "Tl": 0.36, "Ho": 0.01}, "lowest_empty_state_shares": {"O": 0.39, "Si": 0.01, "Hf": 0.27, "Tl": 0.3, "Ho": 0.01}, "threshold_shift_V": -0.532, "largest_force_left_eV_per_angstrom": 0.769, "dopants": {"Ho": {"effective_coordination_number": 5.46, "oxygen_bond_angstrom": 2.262, "share_of_its_oxygens_on_Si": 0.65, "share_of_its_oxygens_on_Hf": 0.45}, "Tl": {"effective_coordination_number": 4.8, "oxygen_bond_angstrom": 2.759, "share_of_its_oxygens_on_Si": 0.68, "share_of_its_oxygens_on_Hf": 0.36}}, "Si_O_Si_bridges": 42, "oxygens_on_one_Si": 12, "O_O_bonds": 0}, "structure_from_the_learned_potentials": {"cell_angstrom": [10.5, 10.5, 29.0], "elements": "O O Si O O O O O O Si Si O Si Si Si O O O Si O O O Si O O O Si Si O O Si O O O Si O Si O O Si O O O O O Si O Si O Si Si O O Si Si Si O O O O O Si O O O O Si Si O O O O Hf O O Hf Hf O O Hf O O O Hf O O O O O O O O O Hf O O O Hf Hf O O Hf O Hf O O Hf O Hf O Hf O O O Hf O Hf Hf O O O O O Hf Hf O Hf Hf Hf Hf O O O O O O Hf O O O O Hf O O O O Tl O O Tl Ho Ho O Ho Ho O O Tl O Tl", "tags": "0111101110000010111110111110000101101110001000100110001101101110110101012112212111112221121122221122211112222121211112222211211211111122112222221111111111111111", "positions_angstrom": [[4.499, 5.243, 8.062], [1.913, 2.7, 9.837], [5.794, 3.789, 13.363], [9.156, 8.131, 14.147], [6.853, 7.796, 12.553], [5.368, 9.921, 7.892], [6.694, 2.836, 14.295], [9.332, 0.416, 9.947], [0.064, 6.178, 10.318], [0.792, 3.009, 8.713], [7.914, 2.068, 6.438], [8.447, 5.785, 8.572], [2.76, 0.124, 5.698], [0.438, 2.083, 5.928], [9.071, 6.586, 9.833], [2.792, 8.955, 5.284], [1.75, 4.736, 11.749], [9.042, 8.213, 9.596], [1.294, 6.283, 11.37], [1.54, 3.429, 14.559], [0.775, 9.232, 10.583], [0.823, 3.657, 5.543], [6.734, 6.34, 11.775], [5.966, 1.226, 9.889], [9.091, 9.331, 12.014], [7.95, 2.441, 11.034], [2.563, 3.445, 11.12], [3.788, 9.513, 8.085], [1.086, 4.467, 7.994], [6.609, 2.054, 5.433], [2.963, 7.455, 6.115], [5.577, 6.203, 10.578], [4.731, 3.863, 5.808], [6.222, 3.872, 9.584], [4.998, 4.959, 9.631], [4.02, 1.155, 5.279], [2.132, 2.071, 13.908], [2.427, 7.195, 10.62], [8.174, 6.163, 11.088], [8.201, 5.135, 7.115], [9.337, 1.757, 5.685], [6.716, 5.608, 6.546], [10.325, 1.992, 11.946], [8.079, 3.522, 7.142], [2.84, 0.066, 7.317], [6.01, 0.874, 8.308], [6.634, 5.135, 12.845], [5.057, 2.26, 5.966], [9.622, 5.495, 6.344], [9.444, 1.918, 10.649], [6.434, 2.641, 10.62], [3.342, 8.028, 7.592], [1.396, 0.926, 5.238], [5.08, 5.308, 6.533], [2.372, 8.836, 10.782], [4.227, 1.651, 16.311], [7.493, 1.018, 7.629], [2.655, 9.281, 12.298], [4.385, 4.418, 13.834], [1.676, 6.366, 6.132], [3.822, 4.225, 10.456], [8.021, 8.823, 13.228], [9.876, 2.969, 9.467], [4.261, 6.503, 5.735], [3.373, 9.523, 9.682], [9.198, 2.461, 16.175], [0.707, 5.04, 6.482], [9.665, 9.439, 10.483], [0.707, 1.94, 7.51], [2.73, 2.402, 12.373], [5.08, 1.998, 7.578], [3.906, 8.586, 17.456], [9.057, 4.65, 22.223], [5.315, 10.081, 19.993], [2.138, 7.167, 19.108], [3.805, 2.064, 23.329], [7.305, 2.065, 23.331], [1.07, 0.857, 14.072], [5.554, 6.013, 23.704], [1.889, 7.969, 17.102], [2.14, 10.198, 20.131], [9.058, 7.471, 19.783], [3.398, 1.594, 14.896], [9.127, 3.345, 17.967], [0.301, 8.787, 21.947], [9.058, 3.208, 23.753], [3.805, 8.786, 21.944], [2.309, 6.483, 15.958], [0.542, 2.173, 17.975], [3.809, 6.065, 21.745], [2.124, 2.247, 19.98], [1.392, 9.203, 15.609], [7.3, 8.785, 21.946], [9.05, 9.899, 22.23], [7.303, 6.066, 21.745], [9.051, 0.765, 23.703], [1.992, 4.875, 20.124], [0.189, 6.254, 19.494], [5.553, 9.903, 22.233], [7.31, 3.536, 21.937], [2.054, 3.206, 23.747], [0.393, 0.867, 19.641], [5.643, 4.873, 20.063], [5.741, 3.653, 18.295], [9.086, 10.172, 20.041], [0.306, 6.067, 21.744], [5.558, 4.653, 22.222], [5.554, 0.768, 23.71], [0.302, 7.31, 23.333], [9.058, 4.952, 20.059], [3.804, 7.311, 23.333], [10.431, 7.432, 17.679], [9.049, 8.454, 23.758], [3.243, 1.612, 17.676], [7.407, 6.236, 19.555], [5.412, 7.315, 19.635], [9.058, 9.006, 18.199], [0.304, 2.063, 23.327], [2.053, 6.011, 23.7], [3.808, 3.535, 21.935], [2.054, 0.764, 23.7], [0.301, 0.816, 21.744], [0.316, 4.704, 18.109], [7.334, 1.089, 19.613], [7.3, 7.31, 23.334], [7.298, 7.657, 17.929], [1.995, 3.569, 18.51], [2.053, 9.898, 22.228], [5.651, 8.831, 18.375], [3.759, 6.096, 19.666], [7.227, 10.149, 18.28], [7.273, 2.282, 17.914], [7.426, 4.818, 18.04], [9.118, 2.145, 19.624], [3.811, 0.816, 21.746], [2.053, 8.454, 23.756], [3.689, 0.931, 19.68], [1.121, 6.852, 12.884], [7.301, 0.816, 21.747], [0.306, 3.536, 21.933], [5.55, 8.457, 23.762], [2.057, 4.65, 22.222], [9.054, 6.013, 23.702], [5.556, 3.21, 23.748], [8.971, 10.122, 16.424], [3.777, 4.609, 18.259], [4.581, 8.813, 14.958], [5.274, 0.401, 16.312], [5.041, 3.022, 16.528], [9.453, 3.63, 13.429], [0.298, 0.711, 16.244], [0.74, 9.098, 13.525], [5.429, 2.139, 19.63], [2.48, 5.311, 14.173], [7.364, 1.152, 15.675], [5.573, 2.861, 11.965], [7.25, 10.051, 13.928], [4.955, 0.196, 12.35], [0.428, 9.998, 18.173], [8.957, 6.278, 15.657]]}, "structure_after_r2SCAN": {"cell_angstrom": [10.5, 10.5, 29.0], "elements": "O O Si O O O O O O Si Si O Si Si Si O O O Si O O O Si O O O Si Si O O Si O O O Si O Si O O Si O O O O O Si O Si O Si Si O O Si Si Si O O O O O Si O O O O Si Si O O O O Hf O O Hf Hf O O Hf O O O Hf O O O O O O O O O Hf O O O Hf Hf O O Hf O Hf O O Hf O Hf O Hf O O O Hf O Hf Hf O O O O O Hf Hf O Hf Hf Hf Hf O O O O O O Hf O O O O Hf O O O O Tl O O Tl Ho Ho O Ho Ho O O Tl O Tl", "tags": "0111101110000010111110111110000101101110001000100110001101101110110101012112212111112221121122221122211112222121211112222211211211111122112222221111111111111111", "positions_angstrom": [[4.499, 5.243, 8.062], [1.944, 2.626, 9.756], [5.74, 3.832, 13.272], [8.971, 8.035, 13.879], [6.666, 7.891, 12.362], [5.368, 9.921, 7.892], [6.748, 2.969, 14.162], [9.44, 0.45, 9.834], [0.023, 6.102, 10.318], [0.792, 3.009, 8.713], [7.914, 2.068, 6.438], [8.447, 5.785, 8.572], [2.76, 0.124, 5.698], [0.438, 2.083, 5.928], [9.074, 6.598, 9.803], [2.792, 8.955, 5.284], [1.738, 4.618, 11.687], [9.127, 8.204, 9.448], [1.28, 6.162, 11.329], [1.611, 3.037, 14.556], [0.77, 9.169, 10.61], [0.823, 3.657, 5.543], [6.642, 6.408, 11.656], [5.953, 1.224, 9.873], [8.995, 9.341, 11.818], [7.945, 2.385, 10.99], [2.579, 3.363, 11.04], [3.788, 9.513, 8.085], [1.086, 4.467, 7.994], [6.609, 2.054, 5.433], [2.963, 7.455, 6.115], [5.515, 6.232, 10.462], [4.731, 3.863, 5.808], [6.241, 3.874, 9.569], [4.99, 4.93, 9.596], [4.02, 1.155, 5.279], [2.058, 1.757, 13.665], [2.39, 7.086, 10.55], [8.121, 6.285, 11.048], [8.201, 5.135, 7.115], [9.337, 1.757, 5.685], [6.716, 5.608, 6.546], [10.347, 2.059, 11.87], [8.079, 3.522, 7.142], [2.84, 0.066, 7.317], [6.01, 0.874, 8.308], [6.503, 5.227, 12.743], [5.057, 2.26, 5.966], [9.622, 5.495, 6.344], [9.457, 1.934, 10.594], [6.434, 2.632, 10.596], [3.342, 8.028, 7.592], [1.396, 0.926, 5.238], [5.08, 5.308, 6.533], [2.368, 8.719, 10.744], [4.033, 1.041, 15.891], [7.493, 1.018, 7.629], [2.65, 9.09, 12.272], [4.3, 4.383, 13.766], [1.676, 6.366, 6.132], [3.821, 4.181, 10.406], [7.898, 8.852, 13.006], [9.867, 3.021, 9.439], [4.261, 6.503, 5.735], [3.35, 9.473, 9.675], [9.005, 2.223, 15.737], [0.707, 5.04, 6.482], [9.677, 9.449, 10.349], [0.707, 1.94, 7.51], [2.719, 2.268, 12.227], [5.08, 1.998, 7.578], [3.359, 8.96, 17.526], [8.782, 4.17, 21.653], [5.186, 9.634, 19.469], [1.861, 6.771, 18.703], [3.531, 1.584, 22.759], [7.031, 1.584, 22.761], [0.915, 0.618, 13.722], [5.28, 5.533, 23.134], [1.611, 7.932, 16.908], [1.787, 9.694, 19.626], [8.743, 7.014, 19.22], [3.345, 1.022, 14.415], [8.909, 3.041, 17.642], [0.027, 8.307, 21.377], [8.783, 2.728, 23.183], [3.53, 8.306, 21.374], [2.426, 6.479, 15.775], [0.217, 1.819, 17.551], [3.534, 5.584, 21.175], [1.914, 1.713, 19.379], [1.254, 8.997, 15.243], [7.025, 8.305, 21.376], [8.775, 9.419, 21.66], [7.028, 5.586, 21.175], [8.776, 0.284, 23.133], [1.759, 4.384, 19.551], [-0.076, 5.847, 18.938], [5.278, 9.422, 21.663], [7.035, 3.056, 21.367], [1.78, 2.726, 23.176], [0.125, 0.465, 19.138], [5.341, 4.455, 19.515], [5.459, 3.246, 17.768], [8.842, 9.716, 19.478], [0.031, 5.587, 21.174], [5.283, 4.172, 21.652], [5.279, 0.288, 23.14], [0.027, 6.829, 22.763], [8.791, 4.476, 19.419], [3.529, 6.83, 22.763], [10.21, 7.112, 17.204], [8.775, 7.974, 23.188], [2.918, 1.146, 17.08], [7.062, 5.903, 18.946], [5.064, 6.888, 18.758], [8.8, 8.662, 17.652], [0.029, 1.583, 22.757], [1.778, 5.53, 23.13], [3.533, 3.054, 21.365], [1.779, 0.284, 23.13], [0.027, 0.336, 21.174], [0.12, 4.345, 17.533], [7.035, 0.715, 19.128], [7.025, 6.83, 22.764], [7.06, 7.391, 17.313], [1.77, 3.111, 17.963], [1.778, 9.418, 21.658], [5.397, 8.646, 17.68], [3.494, 5.642, 19.091], [7.002, 9.859, 17.733], [7.097, 1.996, 17.512], [7.087, 4.514, 17.474], [8.859, 1.722, 19.216], [3.536, 0.336, 21.176], [1.778, 7.973, 23.186], [3.381, 0.264, 19.034], [1.105, 6.701, 12.844], [7.026, 0.336, 21.177], [0.031, 3.056, 21.363], [5.276, 7.977, 23.192], [1.782, 4.17, 21.652], [8.779, 5.532, 23.132], [5.281, 2.73, 23.178], [8.754, 9.932, 16.006], [3.529, 4.163, 17.624], [3.964, 8.231, 14.381], [5.051, -0.228, 16.031], [4.965, 2.338, 16.03], [9.36, 3.56, 13.445], [0.058, 0.487, 15.806], [0.551, 8.871, 13.268], [5.101, 1.66, 18.998], [2.341, 5.046, 14.185], [7.146, 1.05, 15.374], [5.544, 2.869, 11.911], [7.183, 10.143, 13.622], [4.984, 0.05, 12.168], [0.249, 9.622, 17.629], [8.382, 6.06, 15.234]]}, "notes_on_the_results": {"known_limit": "Where our DFT code holds a lanthanide's 4f shell in the core, it uses pslibrary's PAW files with an added f projector. That projector was set by agreement with VASP, so a repeat in VASP isn't wholly independent. "}, "run_times": ["melt and quench of 2 cells with the learned potential PET-MAD, 64 runs (160 atoms): 2,707 to 10,926 s each on 4 vCPUs (AMD EPYC, Intel Xeon).", "r²SCAN relaxation in our DFT code, 126 runs (160 atoms): 123 to 1,698 s each on 16 vCPUs (AMD EPYC, Intel Xeon).", "HSE06 single point in our DFT code, 4 runs (160 atoms): 469 to 783 s each on 16 vCPUs (AMD EPYC, Intel Xeon)."]}